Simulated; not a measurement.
{"formula": "K2BaCd2O4", "space_group": "C2/m", "property": "spin–orbit splittings at the band edges", "method": {"name": "r²SCAN with spin–orbit coupling", "program": "dft", "known_error": "In our tests on 11 semiconductors with no atom heavier than tellurium, r²SCAN's split-off energies were typically 5% under the measured ones (in Carrier and Wei, arXiv:cond-mat/0403409), while its gaps are usually too narrow, and its spin splittings have had only one test against measurement (Sakano et al., arXiv:1205.3005)."}, "notes": ["The bands, and so the gap, were made self-consistent with spin–orbit coupling, with no atom moved.", "The crystal has an inversion, which with time reversal keeps every level twofold, so no band's spins are split.", "Coordinates of k are in the reciprocal axes of the conventional cell.", "The remaining notes are on the crystal's structure and ground state.", "The gap of an oxide of Zn, Cd, In or tetravalent Sn in r²SCAN is often half the real one."], "structure": {"cell": {"a": 12.619, "b": 3.828, "c": 9.259, "beta": 126.92}, "sites": [["K", "4i", 0.1825, 0, 0.789], ["Ba", "2a", 0, 0, 0], ["Cd", "4i", 0.373, 0, 0.6216], ["O", "4i", 0.2224, 0, 0.3381], ["O", "4i", 0.4339, 0, 0.1371]], "relaxed_in": "r²SCAN", "starting_structure": "a calculated one from the Alexandria database"}, "values": {"r²SCAN_gap_without_the_coupling_eV": 1.81, "r²SCAN_gap_with_the_coupling_eV": 1.8, "valence_top_at": "zone-boundary point k = (0.5, 0.5, 0)", "conduction_bottom_at": "Γ", "valence_spin_splitting_meV": 0, "valence_spin_splitting_coefficient_α_eV_Å": 0, "conduction_spin_splitting_meV": 0, "conduction_spin_splitting_coefficient_α_eV_Å": 0}, "ground_state": {"method": "r²SCAN", "program": "dft", "energy_above_hull_meV_per_atom": 16, "magnetic_order": "none"}, "notes_on_the_results": {"notes": ["Without the coupling, neither edge is a threefold level that lies clear of the other bands, so no split-off energy is given."]}, "run_times": {"this_property": ["r²SCAN+SOC single point with band energies (9 atoms, 60 k-points, with a search for the band edges over many further k-points): 6 s on 16 vCPUs (AMD EPYC)."]}}